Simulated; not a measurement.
{"formula": "Cu12Sb4S13", "space_group": "I-43m", "property": "the gap and the moments in HISS, a hybrid with two range separations", "method": {"name": "a middle-range hybrid, starting from the crystal as relaxed in r²SCAN", "program": "dft", "run_in": "HISS", "in_general": "HISS has exact exchange only at middle range (Lucero et al., 2012). Spin–orbit coupling and zero-point motion are left out. Allowing for those, in our tests it usually beat HSE06 in main-group semiconductors above 1.5 eV (tetrahedral ones mostly within 0.3), copper and silver halides, and wide-gap ionic crystals, though there it stays too narrow. Narrower gaps were too wide, and transition-metal oxides' by up to 3 eV. The DFT code gives the levels and the moments, and our own scripts find the band edges among them.", "caveats": ["The ground state's runs didn't search the filling of the open d or f shell, so a state of lower energy, perhaps with a gap, may have been missed.", "The authors of HISS fitted its three parameters partly to the band gaps of a small set of solids, and this crystal may have been among them."]}, "notes": ["The DFT code calculated the crystal as relaxed in r²SCAN, with no atom moved and in its magnetic order, in HISS, which has exact exchange only at middle range, on PBE: at most 36%, where two electrons are 0.8 Å apart, and none where they meet or are far apart."], "values": {"band_gap_by_HISS_in_eV": 0, "excess_of_the_least_direct_gap_over_the_band_gap_by_HISS_in_eV": null}, "structure": {"cell": {"a": 10.306}, "sites": [["Cu", "12d", 0.25, 0.5, 0], ["Cu", "12e", 0.2222, 0, 0], ["Sb", "8c", 0.2286, 0.2286, 0.2286], ["S", "2a", 0, 0, 0], ["S", "24g", 0.1163, 0.1163, 0.635]], "relaxed_in": "r²SCAN", "starting_structure": "a measured one from the Crystallography Open Database"}, "notes_on_the_results": {"notes": ["Band gap (HISS): none. It is a half-metal in HISS: the majority spin has a gap of 2.70 eV, with the Fermi level about 0.2 eV above the gap's lower edge.", "Band gap (r²SCAN): none, so it is a metal. Its Fermi level lies about 0.2 eV below a gap of about 1.3 eV, with 2 holes between them for every 29 atoms. The density of states at the Fermi level, averaged over about 0.1 eV, is 0.60 per eV per atom. Its spin polarisation is 65%, in favour of the minority spin. It is on the verge of being a half-metal, and isn't counted as one: the majority spin has a gap of 1.47 eV, with the Fermi level within 0.05 eV of its lower edge.", "Moments in HISS: Cu1 0.13 (0.15 before) μB, with a net moment of 2.00 μB per formula unit. This run's coarser k-mesh can itself move a metal's moments by about 0.05 μB."]}, "run_times": {"this_calculation": ["HISS single point with band energies (29 atoms, 3×3×3 k-mesh, bands at 5 k-points, spin-polarised): 6.2 min on 32 vCPUs (AMD EPYC).", "PBEsol+U single point (29 atoms, 2×2×2 k-mesh, spin-polarised): 33 s on 4 vCPUs (AMD EPYC).", "HISS single point (29 atoms, 3×3×3 k-mesh, spin-polarised): 3.5 min on 16 vCPUs (AMD EPYC).", "Together these used 4.2 vCPU-hours."]}}